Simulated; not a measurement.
{"material": "amorphous SiO₂/largely crystalline HfO₂ with an oxide layer of 75% Y and 25% Mg", "family": "dipole layers between amorphous silica and largely crystalline hafnia", "design": {"dopant": "Mg", "codopant": "Y", "share": 75}, "added_cations_1e14_per_cm2": {"Mg": 1.81, "Y": 5.44}, "method": "Learned potentials made this structure. NEP89 quenched the two films, and PET-MAD relaxed them, and then, with every mass set to 25 u, melted the middle of the stack at 5000 K, held it at 3200 K for 4.5 ps, cooled it to 1400 K in 9 ps and then to 100 K, and relaxed it. r²SCAN at 500 eV (PAW, Γ point, dipole correction) then relaxed it for up to 12 steps, towards 0.12 eV/Å. Atoms tagged 0 stayed where the potentials put them, and those tagged 2 moved as one body. The undoped stacks' and crystalline oxides' values were calculated beforehand in the DFT code, with the same PAW files. A threshold shift is the vacuum step of a blank, which is the same stack with a layer of HfO₂, less this stack's.", "check_against_measurements": "This method missed its check: for six elements, differences between mean shifts were 0.32 V off, where 0.25 was allowed and predicting no change gives 0.44. That supports a large change's direction, and not its size. The other quantities are unchecked. Measured with Y alone, in other stacks: −0.14 V for 0.1 nm of its oxide, and −0.22 V for 0.7 nm (Zheng et al., IEEE Transactions on Electron Devices, 2022).", "limits": "There is no silicon channel, gate metal or fixed charge, and the layer was put at the interface by hand. The potentials have no explicit long-range electrostatics. PET-MAD's energies favour large dipoles more than r²SCAN's do, so it probably exaggerates differences between layers. The slab's free faces can set its gap. The melt's height is fixed by an assumed volume for each oxide, which the added thickness mostly repeats.", "note": "This is one small glass. Its step scatters from glass to glass by 0.6 to 1.2 V, depending on the layer, so only the mean of many is a prediction. A state's shares are as the DFT code divides it among the atoms, and another division would give other shares.", "zero_of_the_shifts": "The blank only adds HfO₂ to HfO₂, which should shift nothing, yet its vacuum step lies 0.26 ± 0.05 V from that of the stack with no layer, for an unknown cause. So the zero of these shifts is unsure by about that much, and those from the blank were mostly more negative than the measured ones.", "threshold_shift_of_all_cells_V": {"mean": -0.417, "standard_error": 0.074, "cells": 127, "mean_from_the_stack_with_no_layer": -0.151}, "r2SCAN": {"vacuum_step_hafnia_less_silica_eV": -1.14, "slab_gap_eV": 4.53, "highest_filled_state_shares": {"Si": 0.0, "O": 0.95, "Hf": 0.05, "Y": 0.0, "Mg": 0.0}, "lowest_empty_state_shares": {"Si": 0.09, "O": 0.54, "Hf": 0.09, "Y": 0.26, "Mg": 0.02}, "threshold_shift_V": -0.486, "largest_force_left_eV_per_angstrom": 0.111, "dopants": {"Mg": {"effective_coordination_number": 4.31, "oxygen_bond_angstrom": 2.013, "share_of_its_oxygens_on_Si": 0.67, "share_of_its_oxygens_on_Hf": 0.44}, "Y": {"effective_coordination_number": 4.78, "oxygen_bond_angstrom": 2.229, "share_of_its_oxygens_on_Si": 0.7, "share_of_its_oxygens_on_Hf": 0.39}}, "Si_O_Si_bridges": 39, "oxygens_on_one_Si": 18, "O_O_bonds": 0}, "structure_from_the_learned_potentials": {"cell_angstrom": [10.5, 10.5, 29.0], "elements": "Si Si O O Si O O Si O Si Si Si O O O O Si Si O O O O Si O O O O O Si O Si O O O O O Si O Si O Si O O O O O O O O O Si O Si Si Si Si O Si O O O O O Si Si O O O O O O Si O O O O O O Hf O O O O O Hf O O Hf O Hf O O Hf O O O Hf Hf O Hf Hf O O Hf O O O O Hf Hf O Hf Hf Hf O O O O Hf O O O O O O O Hf O Hf Hf O O Hf O O O O Hf Hf Hf O Hf O O Y O Y Y Y Y O Mg O O O Mg O Y O O O O O", "tags": "1001111011100101110100101010010110101001110001111110100011100001001110101122122121122222211111211212222112122221212111122211111121222121212111221111111111111111111", "positions_angstrom": [[5.828, 8.442, 15.171], [10.06, 7.42, 6.33], [2.42, 7.739, 7.469], [3.682, 7.938, 9.722], [6.207, 0.898, 15.429], [0.78, 3.554, 9.458], [6.522, 4.713, 10.539], [6.4, 3.985, 6.877], [6.35, 0.382, 11.16], [2.767, 10.437, 12.061], [9.504, 1.843, 12.706], [7.18, 6.887, 6.024], [9.618, 8.591, 7.382], [3.78, 9.099, 11.993], [2.889, 2.609, 8.393], [0.776, 9.375, 9.959], [0.022, 3.724, 10.866], [7.695, 3.902, 9.701], [6.654, 5.325, 5.934], [0.803, 4.476, 12.072], [2.307, 5.9, 5.673], [6.117, 7.909, 5.293], [5.022, 4.814, 11.196], [0.992, 3.598, 6.867], [4.061, 4.274, 10.033], [8.722, 7.001, 5.464], [7.114, 5.227, 13.796], [6.251, 1.048, 8.441], [8.091, 9.01, 7.747], [4.926, 3.753, 12.412], [3.432, 8.661, 8.319], [2.484, 0.669, 10.612], [1.317, 9.817, 12.505], [0.709, 1.144, 8.314], [7.736, 2.256, 9.956], [4.889, 4.062, 7.446], [8.5, 4.394, 13.866], [2.571, 5.163, 8.147], [4.986, 8.916, 5.918], [1.834, 7.428, 11.612], [1.612, 0.132, 9.315], [9.705, 8.259, 11.835], [0.806, 8.001, 5.426], [0.138, 6.085, 7.091], [6.625, 2.439, 6.296], [1.827, 7.193, 15.687], [8.711, 0.466, 12.721], [4.502, 7.566, 15.524], [10.312, 2.15, 11.341], [9.096, 4.408, 10.347], [3.455, 7.64, 11.279], [2.778, 10.134, 8.312], [0.682, 8.686, 11.47], [1.266, 2.675, 8.202], [3.678, 4.028, 8.513], [6.469, 0.862, 6.816], [4.406, 6.335, 11.647], [3.305, 6.535, 15.963], [10.478, 1.972, 14.009], [7.447, 4.266, 8.076], [7.717, 10.283, 6.76], [4.834, 8.659, 7.525], [3.55, 8.438, 5.232], [7.094, 0.739, 9.762], [1.484, 5.181, 6.921], [7.299, 7.582, 7.51], [3.373, 1.058, 13.048], [7.894, 9.763, 9.302], [9.586, 5.614, 13.997], [5.354, 0.035, 5.891], [3.451, 5.3, 14.872], [2.321, 7.546, 5.854], [2.214, 9.457, 18.061], [7.903, 2.518, 18.034], [3.648, 4.365, 23.717], [6.093, 7.859, 23.765], [7.764, 0.945, 20.137], [6.413, 6.107, 21.953], [7.53, 0.859, 22.233], [3.228, 6.079, 17.551], [3.692, 6.104, 21.756], [10.316, 0.857, 19.801], [2.496, 7.779, 20.093], [8.947, 9.607, 21.756], [7.53, 4.358, 22.239], [8.901, 7.86, 23.714], [3.647, 0.86, 23.708], [2.281, 7.856, 22.234], [6.088, 0.855, 23.758], [0.694, 8.002, 17.402], [4.891, 0.782, 19.906], [5.424, 10.011, 15.071], [9.154, 9.67, 19.642], [5.427, 3.055, 18.94], [8.894, 0.861, 23.709], [5.197, 9.539, 18.158], [1.296, 4.181, 17.907], [10.195, 6.107, 23.342], [7.802, 7.855, 20.113], [2.282, 4.358, 22.239], [4.946, 9.605, 23.336], [6.412, 2.609, 21.95], [1.167, 9.608, 21.955], [6.749, 4.374, 18.252], [5.601, 1.512, 16.78], [6.092, 4.354, 23.768], [5.92, 1.992, 14.262], [8.94, 2.612, 21.756], [4.944, 6.106, 23.344], [2.278, 0.859, 22.237], [3.691, 2.615, 21.758], [9.423, 6.078, 19.588], [7.533, 7.857, 22.238], [3.71, 2.485, 19.675], [1.162, 6.107, 21.947], [10.496, 2.592, 17.934], [6.835, 8.054, 16.439], [6.306, 4.93, 16.414], [9.195, 2.623, 19.643], [8.899, 4.365, 23.714], [3.694, 9.605, 21.752], [1.161, 2.608, 21.947], [2.436, 0.799, 20.04], [4.956, 7.944, 20.006], [2.763, 4.413, 19.889], [0.437, 6.036, 17.949], [1.217, 0.753, 18.23], [1.25, 3.962, 15.822], [10.194, 9.606, 23.344], [3.738, 6.263, 19.615], [0.843, 7.855, 23.764], [0.837, 0.859, 23.766], [4.943, 2.608, 23.343], [5.613, 5.927, 18.895], [0.842, 4.355, 23.764], [7.896, 4.356, 20.066], [3.65, 7.858, 23.707], [3.702, 9.527, 19.571], [10.192, 2.608, 23.341], [6.424, 7.891, 18.628], [8.128, 6.082, 18.047], [6.335, 0.877, 18.558], [6.417, 9.606, 21.945], [8.94, 6.109, 21.756], [5.43, 4.21, 14.599], [7.803, 0.53, 15.674], [7.794, 9.19, 12.196], [8.14, 6.28, 15.782], [1.974, 2.051, 14.759], [1.203, 5.53, 13.967], [1.111, 0.944, 16.189], [5.252, 1.718, 12.43], [7.645, 9.698, 18.3], [6.775, 8.158, 13.884], [8.579, 3.841, 15.408], [8.5, 9.391, 16.536], [10.259, 7.966, 19.36], [9.433, 2.023, 16.089], [2.567, 2.48, 18.017], [8.506, 3.16, 12.835], [9.645, 7.864, 16.172], [10.126, 9.934, 17.695], [10.457, 4.307, 19.682]]}, "structure_after_r2SCAN": {"cell_angstrom": [10.5, 10.5, 29.0], "elements": "Si Si O O Si O O Si O Si Si Si O O O O Si Si O O O O Si O O O O O Si O Si O O O O O Si O Si O Si O O O O O O O O O Si O Si Si Si Si O Si O O O O O Si Si O O O O O O Si O O O O O O Hf O O O O O Hf O O Hf O Hf O O Hf O O O Hf Hf O Hf Hf O O Hf O O O O Hf Hf O Hf Hf Hf O O O O Hf O O O O O O O Hf O Hf Hf O O Hf O O O O Hf Hf Hf O Hf O O Y O Y Y Y Y O Mg O O O Mg O Y O O O O O", "tags": "1001111011100101110100101010010110101001110001111110100011100001001110101122122121122222211111211212222112122221212111122211111121222121212111221111111111111111111", "positions_angstrom": [[5.789, 8.405, 14.891], [10.06, 7.42, 6.33], [2.42, 7.739, 7.469], [3.701, 7.937, 9.713], [6.195, 0.851, 15.127], [0.779, 3.606, 9.402], [6.527, 4.736, 10.525], [6.4, 3.985, 6.877], [6.257, 0.343, 11.074], [2.715, 10.384, 12.039], [9.407, 1.765, 12.479], [7.18, 6.887, 6.024], [9.618, 8.591, 7.382], [3.746, 9.07, 11.989], [2.889, 2.609, 8.393], [0.77, 9.327, 9.9], [0.005, 3.698, 10.796], [7.686, 3.908, 9.696], [6.654, 5.325, 5.934], [0.82, 4.371, 12.013], [2.307, 5.9, 5.673], [6.117, 7.909, 5.293], [5.026, 4.824, 11.18], [0.992, 3.598, 6.867], [4.071, 4.316, 10.005], [8.722, 7.001, 5.464], [6.969, 5.136, 13.528], [6.251, 1.048, 8.441], [8.091, 9.01, 7.747], [4.837, 3.702, 12.315], [3.432, 8.661, 8.319], [2.447, 0.638, 10.599], [1.268, 9.748, 12.45], [0.709, 1.144, 8.314], [7.708, 2.264, 9.951], [4.889, 4.062, 7.446], [8.363, 4.321, 13.609], [2.571, 5.163, 8.147], [4.986, 8.916, 5.918], [1.828, 7.374, 11.555], [1.59, 0.111, 9.298], [9.703, 8.135, 11.726], [0.806, 8.001, 5.426], [0.138, 6.085, 7.091], [6.625, 2.439, 6.296], [1.825, 7.194, 15.413], [8.678, 0.36, 12.395], [4.464, 7.523, 15.196], [10.273, 2.107, 11.158], [9.095, 4.424, 10.308], [3.449, 7.616, 11.263], [2.778, 10.134, 8.312], [0.667, 8.62, 11.398], [1.266, 2.675, 8.202], [3.678, 4.028, 8.513], [6.469, 0.862, 6.816], [4.431, 6.343, 11.625], [3.288, 6.492, 15.675], [10.344, 1.907, 13.793], [7.447, 4.266, 8.076], [7.717, 10.283, 6.76], [4.834, 8.659, 7.525], [3.55, 8.438, 5.232], [7.085, 0.746, 9.755], [1.484, 5.181, 6.921], [7.299, 7.582, 7.51], [3.309, 1.042, 12.981], [7.891, 9.752, 9.301], [9.45, 5.54, 13.715], [5.354, 0.035, 5.891], [3.393, 5.213, 14.649], [2.321, 7.546, 5.854], [2.184, 9.475, 17.73], [7.878, 2.53, 17.725], [3.625, 4.382, 23.387], [6.07, 7.876, 23.435], [7.731, 0.964, 19.81], [6.39, 6.124, 21.623], [7.506, 0.876, 21.903], [3.212, 6.062, 17.263], [3.669, 6.121, 21.426], [10.289, 0.868, 19.498], [2.471, 7.799, 19.761], [8.923, 9.624, 21.426], [7.507, 4.375, 21.909], [8.877, 7.877, 23.384], [3.624, 0.877, 23.378], [2.258, 7.873, 21.904], [6.065, 0.872, 23.428], [0.667, 8.027, 17.084], [4.856, 0.802, 19.571], [5.403, 9.969, 14.77], [9.131, 9.696, 19.317], [5.405, 3.062, 18.615], [8.871, 0.878, 23.379], [5.174, 9.555, 17.831], [1.251, 4.211, 17.654], [10.171, 6.124, 23.012], [7.789, 7.861, 19.792], [2.258, 4.376, 21.909], [4.923, 9.622, 23.006], [6.388, 2.626, 21.62], [1.143, 9.625, 21.625], [6.73, 4.395, 17.957], [5.582, 1.535, 16.448], [6.069, 4.371, 23.438], [5.947, 1.927, 13.958], [8.917, 2.63, 21.426], [4.92, 6.123, 23.014], [2.255, 0.876, 21.907], [3.668, 2.632, 21.428], [9.392, 6.117, 19.264], [7.51, 7.874, 21.908], [3.683, 2.51, 19.343], [1.139, 6.124, 21.617], [10.472, 2.606, 17.668], [6.782, 8.056, 16.17], [6.222, 5.028, 16.166], [9.168, 2.636, 19.333], [8.875, 4.382, 23.384], [3.671, 9.622, 21.422], [1.138, 2.625, 21.617], [2.412, 0.826, 19.706], [4.925, 7.968, 19.677], [2.716, 4.428, 19.576], [0.414, 6.068, 17.657], [1.195, 0.779, 17.91], [1.104, 4.01, 15.56], [10.17, 9.624, 23.014], [3.72, 6.279, 19.311], [0.82, 7.872, 23.434], [0.814, 0.876, 23.436], [4.92, 2.625, 23.013], [5.596, 5.923, 18.648], [0.818, 4.372, 23.434], [7.871, 4.378, 19.747], [3.627, 7.875, 23.377], [3.676, 9.546, 19.23], [10.169, 2.625, 23.011], [6.402, 7.89, 18.323], [8.099, 6.107, 17.725], [6.307, 0.889, 18.24], [6.394, 9.623, 21.615], [8.917, 6.126, 21.426], [5.375, 4.066, 14.477], [7.781, 0.498, 15.383], [7.774, 9.057, 11.945], [8.047, 6.296, 15.442], [1.87, 2.149, 14.449], [1.075, 5.578, 13.806], [1.097, 1.006, 15.9], [5.157, 1.676, 12.22], [7.617, 9.7, 17.991], [6.777, 8.056, 13.649], [8.416, 3.796, 15.159], [8.481, 9.376, 16.234], [10.235, 8.002, 19.034], [9.378, 2.025, 15.85], [2.548, 2.523, 17.686], [8.392, 3.063, 12.608], [9.618, 7.847, 15.854], [10.094, 9.968, 17.368], [10.42, 4.338, 19.381]]}, "run_times": ["melt and quench of 2 cells with the learned potential PET-MAD, 64 runs (163 atoms): 2,088 to 6,359 s each on 4 vCPUs (AMD EPYC, Intel Xeon).", "r²SCAN relaxation, 127 runs (163 atoms): 118 to 863 s each on 16 vCPUs (AMD EPYC, Intel Xeon).", "HSE06 single point, 4 runs (163 atoms): 732 to 803 s each on 16 vCPUs (AMD EPYC, Intel Xeon)."]}